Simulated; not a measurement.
{"formula": "LaNbO4", "space_group": "C2/c", "property": "point defect", "of": {"defect": "Nb on La's site"}, "method": {"name": "HSE06 supercell at one k-point, with the atoms held where r²SCAN left them after a search in PBEsol, and corrected for its size", "program": "VASP 6.6.1, with our DFT code for the band gap and the permittivities, and pydefect 0.10.1 for the correction", "known_error": "This sort of defect wasn't checked systematically, but donors' levels deeper than 0.1 eV were 0.3 eV from measured ones on average, and anion vacancies' 0.5 eV."}, "notes": ["Charges from +3 to −2 were calculated, in a supercell of 60 atoms whose images lie 10.3 Å apart. There, at one mean-value k-point, away from Γ, VASP relaxed 22 defect structures with PBEsol, and then, with r²SCAN, the best at each charge that the defect held. A relaxation stops, often at its first step in the second functional, once it is predicted to gain under 4 meV more in the first or 8 meV in the second, and that gain is counted. One that runs out of steps may have up to 50 meV left. The size correction (after Kumagai and Oba) uses a static permittivity of 14 to 41 by axis.", "VASP then ran HSE06 on six of the defect's structures and on the perfect cell, with the atoms held. Those are the states that were stable in r²SCAN or might become so, and the hybrid hasn't tested any other charge. The valence-band top is the perfect cell's highest level, moved by r²SCAN's step from its k-point to the true top, and the gap of 5.4 eV is HSE06's by our DFT code.", "Where Nb has a partly filled d or f shell, its levels are less sure, since its structures and spins are r²SCAN's, and a hybrid too can misplace such a shell.", "Each charge's spin was chosen in PBEsol, at a k-point that splits degenerate levels, so a higher one may be the true one. Places off the site weren't searched at a charge of +2, and so small an ion may lie lower at one. Only the nearest neighbours are listed, so longer bonds may be left out.", "The remaining notes are on the crystal's structure and ground state.", "In a wide-gap oxide of Ti, V, Nb, Ta, Mo or W, the gap in r²SCAN is typically 0 to 15% below the measured edge of absorption, by our tests."], "caution": "Some of these results are doubtful; see the notes after them.", "values": {"host_band_gap_eV": 5.37, "stable_charges": [2, 1, 0, -2], "further_charges_may_be_stable": true, "transition_levels": [{"charges": "+2/+1", "above_valence_band_eV": 3.08, "below_conduction_band_eV": 2.29}, {"charges": "+1/0", "above_valence_band_eV": 3.84, "below_conduction_band_eV": 1.53}, {"charges": "0/-2", "above_valence_band_eV": 4.65, "below_conduction_band_eV": 0.72}]}, "structure": {"cell": {"a": 7.401, "b": 11.563, "c": 5.241, "beta": 131.53}, "sites": [["La", "4e", 0, 0.1287, 0.25], ["Nb", "4e", 0, 0.6069, 0.25], ["O", "8f", 0.1497, 0.2949, 0.6602], ["O", "8f", 0.2386, 0.4665, 0.179]], "relaxed_in": "r²SCAN", "starting_structure": "a measured one from the Crystallography Open Database"}, "ground_state": {"method": "r²SCAN", "program": "our DFT code", "energy_above_hull_meV_per_atom": 0, "magnetic_order": "none"}, "notes_on_the_results": {"notes": ["As the Fermi level rises through the gap, the defect's charge goes from +2 to +1, then 0, then −2. (+2/+1) lies 3.08 eV above the valence-band top and 2.29 eV below the conduction-band bottom. (+1/0) lies 3.84 eV above the valence-band top and 1.53 eV below the conduction-band bottom. (0/−2) lies 4.65 eV above the valence-band top and 0.72 eV below the conduction-band bottom. It takes more than one electron at once, but there the charge −1 lies 0.04 eV higher, so near that a negative U isn't shown.", "Counting from the valence-band top, the study from r²SCAN's energies, in the same gap, has (+2/+1) at 3.24 eV; (+1/0) at 3.84 eV; (0/−1) at 4.50 eV.", "At a charge of +2, it has 8 O at 2.01 to 2.59 Å, where La had 8 O at 2.47 to 2.54 Å. At a charge of +1, with one unpaired electron and 91% of the atoms' spin on one Nb, it has 8 O at 2.19 to 2.29 Å, where La had 8 O at 2.47 to 2.54 Å. At a charge of 0, with two unpaired electrons and 87% of the atoms' spin on one Nb, it has 8 O at 2.25 to 2.39 Å, where La had 8 O at 2.47 to 2.54 Å. At a charge of −2, with two unpaired electrons and 92% of the atoms' spin on three Nb, it has 7 O at 2.14 to 2.42 Å, where La had 8 O at 2.47 to 2.54 Å (of which 1 O is now 2.92 Å away), and lies 0.3 Å off the site.", "At a charge of +3, HSE06 leaves a force of 2.6 eV/Å, net of any in the perfect cell, on an atom of a localised state that misses being stable by 0.10 eV, so that state might gain up to some tenths of an eV by relaxing.", "The study in r²SCAN doesn't count a charge of −2, since a carrier is too loosely held there. By that study one electron traps itself in the perfect crystal, and gains 0.70 eV. So the last electron may belong or pass to the host, and that charge may not be stable. In such a compound of Nb, HSE06's gap may be too wide as well as too narrow, and the levels' depths err with it."]}, "run_times": {"this_property": ["Our DFT code, r²SCAN single point (12 atoms, 60 k-points): 9 s on 4 vCPUs (AMD EPYC).", "Our DFT code, HSE06 single point with band energies (12 atoms, 32 k-points, bands at 6 k-points): 83 s on 16 vCPUs (AMD EPYC).", "Our DFT code, r²SCAN single point with band energies (12 atoms, 128 k-points, bands at 4 k-points): 12 s on 4 vCPUs (AMD EPYC).", "Our DFT code, r²SCAN DFPT Γ-point phonons, permittivity and Born charges with their ground state (12 atoms, 60 k-points, further k-points of its own for the field's response): 13 s on 16 vCPUs (AMD EPYC).", "Our DFT code, r²SCAN DFPT Γ-point phonons with their ground state (12 atoms, 224 k-points): 48 s on 16 vCPUs (Intel Xeon).", "pydefect, finite-size charge corrections, 26 runs: 2 to 3 s each on 4 vCPUs, summing to 56 s.", "Its runs, timed or not, include those on the perfect crystal, and the semilocal search for the defect's structures."]}}